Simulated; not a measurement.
{"material": "amorphous SiO₂/largely crystalline HfO₂ with an oxide layer of 50% La and 50% Pm", "family": "dipole layers between amorphous silica and largely crystalline hafnia", "design": {"dopant": "La", "codopant": "Pm", "share": 50}, "added_cations_1e14_per_cm2": {"La": 3.63, "Pm": 3.63}, "method": "Learned potentials made this structure. NEP89 quenched the two films, and PET-MAD relaxed them, and then, with every mass set to 25 u, melted the middle of the stack at 5000 K, held it at 3200 K for 4.5 ps, cooled it to 1400 K in 9 ps and then to 100 K, and relaxed it. r²SCAN in our DFT code at 500 eV (PAW, Γ point, dipole correction) then relaxed it for up to 12 steps, towards 0.12 eV/Å. Atoms tagged 0 stayed where the potentials put them, and those tagged 2 moved as one body. The undoped stacks' and crystalline oxides' values were calculated beforehand in our DFT code, with the same PAW files. A threshold shift is the vacuum step of a blank, which is the same stack with a layer of HfO₂, less this stack's. The learned potential is poor for open 4f shells, so it melted La in place of Pm, and only the DFT relaxation tells the two apart. There Pm is trivalent, with its 4f electrons held in the core, so their levels are left out of the gap.", "check_against_measurements": "This method missed its check: for six elements, differences between mean shifts were 0.32 V off, where 0.25 was allowed and predicting no change gives 0.44. That supports a large change's direction, and not its size. The other quantities are unchecked. No measured shift was compared for Pm.", "limits": "There is no silicon channel, gate metal or fixed charge, and the layer was put at the interface by hand. The potentials have no explicit long-range electrostatics. PET-MAD's energies favour large dipoles more than r²SCAN's do, so it probably exaggerates differences between layers. The slab's free faces can set its gap. The melt's height is fixed by an assumed volume for each oxide, which the added thickness mostly repeats.", "note": "This is one small glass. Its step scatters from glass to glass by 0.6 to 1.2 V, depending on the layer, so only the mean of many is a prediction. A state's shares are as our DFT code divides it among the atoms, and another division would give other shares.", "caution": "Some of these results are doubtful; see the notes after them.", "zero_of_the_shifts": "The blank only adds HfO₂ to HfO₂, which should shift nothing, yet its vacuum step lies 0.26 ± 0.05 V from that of the stack with no layer, for an unknown cause. So the zero of these shifts is unsure by about that much, and those from the blank were mostly more negative than the measured ones.", "threshold_shift_of_all_cells_V": {"mean": -0.675, "standard_error": 0.064, "cells": 128, "mean_from_the_stack_with_no_layer": -0.411}, "r2SCAN": {"vacuum_step_hafnia_less_silica_eV": 0.353, "slab_gap_eV": 3.736, "highest_filled_state_shares": {"Si": 0.0, "O": 0.95, "Hf": 0.04, "Pm": 0.0, "La": 0.0}, "lowest_empty_state_shares": {"Si": 0.11, "O": 0.56, "Hf": 0.06, "Pm": 0.11, "La": 0.16}, "threshold_shift_V": -1.601, "largest_force_left_eV_per_angstrom": 0.077, "dopants": {"La": {"effective_coordination_number": 4.98, "oxygen_bond_angstrom": 2.402, "share_of_its_oxygens_on_Si": 0.38, "share_of_its_oxygens_on_Hf": 0.52}, "Pm": {"effective_coordination_number": 5.51, "oxygen_bond_angstrom": 2.392, "share_of_its_oxygens_on_Si": 0.37, "share_of_its_oxygens_on_Hf": 0.53}}, "Si_O_Si_bridges": 43, "oxygens_on_one_Si": 10, "O_O_bonds": 0}, "structure_from_the_learned_potentials": {"cell_angstrom": [10.5, 10.5, 29.0], "elements": "Si O O O O O O Si O Si O O Si O Si Si O O O O O O O Si O Si Si Si O Si O O Si O Si O O O Si Si O O O O O O Si Si O O O O O O Si Si O O O O O Si Si O O O O Si O Si O Si Hf O O Hf O O Hf Hf Hf O O Hf O O Hf O O O O O O Hf Hf O O Hf O O O O O O O O Hf O O Hf O O Hf Hf O O Hf O O O O O O Hf O Hf O O O Hf O O O Hf Hf Hf Hf O O O O O Hf Hf Pm O Pm O O O O O La O O La O O O La La O Pm Pm", "tags": "11101010101011101001100101010110001111101001011000011100110100110100000121111222111222112121221211121112111222122122121122212111121221212121222211111111111111111111", "positions_angstrom": [[6.415, 3.625, 11.528], [4.346, 9.641, 9.635], [8.405, 5.992, 14.15], [4.388, 4.452, 5.907], [2.925, 5.698, 11.662], [7.135, 4.186, 5.84], [4.582, 0.726, 11.691], [8.097, 5.47, 6.215], [6.608, 2.192, 12.321], [2.338, 1.19, 5.651], [6.062, 1.216, 9.634], [5.652, 2.505, 7.284], [5.278, 8.318, 9.378], [7.543, 6.335, 9.881], [7.525, 4.614, 14.141], [0.326, 8.301, 8.276], [0.18, 9.431, 11.736], [5.387, 7.601, 7.884], [7.51, 8.94, 6.818], [8.559, 7.954, 11.592], [0.265, 7.02, 12.827], [2.685, 3.723, 7.619], [7.8, 0.941, 7.408], [1.305, 2.034, 11.044], [9.202, 10.196, 5.262], [5.56, 1.044, 12.98], [0.176, 9.542, 5.594], [3.478, 4.223, 12.16], [9.549, 5.746, 5.514], [4.537, 0.71, 10.071], [6.327, 4.656, 15.182], [5.148, 8.707, 5.622], [6.307, 1.23, 8.056], [0.181, 9.492, 7.208], [1.588, 9.385, 10.916], [2.33, 3.092, 11.787], [9.394, 8.154, 9.082], [4.675, 7.231, 10.416], [7.346, 5.02, 8.977], [5.132, 10.328, 5.879], [8.588, 3.366, 14.124], [1.743, 5.409, 5.679], [5.978, 4.854, 8.12], [3.601, 4.206, 13.754], [0.517, 6.892, 7.486], [3.542, 1.734, 9.267], [3.7, 7.157, 11.742], [0.481, 6.482, 5.912], [0.49, 7.967, 5.126], [2.345, 2.781, 5.193], [3.814, 0.568, 5.333], [6.814, 8.758, 9.805], [1.392, 8.754, 9.412], [10.458, 2.205, 11.908], [2.765, 4.144, 6.049], [6.256, 7.944, 6.554], [7.273, 3.818, 10.114], [4.585, 7.2, 13.088], [8.501, 5.274, 7.79], [6.56, 10.361, 13.518], [6.557, 0.323, 5.216], [7.849, 10.387, 6.147], [9.873, 8.299, 12.591], [2.655, 8.425, 11.659], [1.267, 0.123, 5.021], [1.112, 2.524, 9.481], [5.297, 0.058, 7.504], [2.272, 2.344, 8.364], [1.971, 1.234, 7.234], [5.749, 4.013, 6.73], [7.004, 6.656, 5.935], [8.134, 7.83, 10.019], [9.967, 2.226, 23.543], [9.868, 5.258, 17.928], [4.653, 4.012, 19.995], [0.415, 5.708, 19.888], [7.11, 2.219, 18.332], [3.569, 3.975, 23.97], [2.127, 7.474, 22.448], [4.718, 5.723, 23.536], [3.175, 3.925, 18.574], [9.594, 2.208, 18.313], [4.584, 7.494, 20.039], [9.965, 5.725, 23.552], [5.967, 5.724, 21.951], [6.009, 0.473, 23.918], [0.496, 2.225, 19.854], [1.865, 3.942, 20.279], [8.817, 7.476, 23.979], [4.612, 0.45, 20.027], [8.821, 0.482, 23.978], [1.85, 0.482, 20.276], [8.818, 3.974, 23.974], [4.716, 9.221, 23.542], [0.42, 9.216, 19.833], [0.717, 9.219, 21.967], [6.966, 9.645, 18.073], [8.391, 3.894, 18.691], [7.143, 3.942, 20.322], [0.76, 3.977, 23.916], [7.083, 7.538, 20.172], [4.348, 2.192, 18.233], [1.834, 5.715, 18.457], [3.245, 9.222, 22.154], [9.876, 7.45, 19.656], [1.857, 7.492, 20.296], [3.13, 7.485, 18.601], [8.496, 2.226, 22.154], [0.761, 0.475, 23.916], [7.382, 7.476, 22.445], [9.8, 3.99, 20.168], [3.569, 7.473, 23.969], [9.968, 9.225, 23.554], [5.798, 5.782, 19.772], [8.495, 9.228, 22.167], [3.241, 5.724, 22.153], [8.408, 0.561, 18.728], [0.724, 2.224, 21.961], [4.637, 1.39, 14.265], [7.131, 0.461, 20.329], [0.715, 5.728, 21.965], [3.248, 2.222, 22.16], [6.01, 3.98, 23.917], [5.712, 2.227, 19.829], [3.57, 0.472, 23.973], [5.78, 9.206, 19.792], [1.841, 2.22, 18.332], [4.388, 5.817, 18.16], [10.277, 7.378, 16.29], [7.383, 0.476, 22.45], [1.807, 9.23, 18.356], [8.494, 5.727, 22.164], [6.009, 7.47, 23.912], [0.935, 5.805, 16.557], [7.38, 3.977, 22.445], [3.109, 0.518, 18.596], [4.716, 2.224, 23.549], [3.026, 0.337, 16.471], [5.97, 2.23, 21.966], [2.931, 4.199, 16.557], [0.759, 7.476, 23.926], [5.97, 9.22, 21.96], [2.131, 3.973, 22.444], [2.132, 0.472, 22.446], [0.896, 9.425, 16.125], [4.348, 9.197, 18.173], [5.306, 10.125, 16.123], [9.191, 9.068, 13.836], [2.509, 7.214, 16.46], [5.884, 8.027, 15.566], [0.513, 0.927, 14.848], [0.823, 4.592, 14.993], [10.337, 4.827, 13.078], [6.956, 4.746, 12.558], [7.156, 5.499, 18.266], [9.209, 1.089, 13.533], [1.911, 0.491, 10.954], [9.711, 9.632, 17.969], [9.824, 0.449, 20.187], [4.412, 5.829, 15.504], [8.415, 7.462, 17.773], [4.824, 3.856, 11.301], [2.526, 2.389, 15.151], [6.842, 7.878, 13.538]]}, "structure_after_r2SCAN": {"cell_angstrom": [10.5, 10.5, 29.0], "elements": "Si O O O O O O Si O Si O O Si O Si Si O O O O O O O Si O Si Si Si O Si O O Si O Si O O O Si Si O O O O O O Si Si O O O O O O Si Si O O O O O Si Si O O O O Si O Si O Si Hf O O Hf O O Hf Hf Hf O O Hf O O Hf O O O O O O Hf Hf O O Hf O O O O O O O O Hf O O Hf O O Hf Hf O O Hf O O O O O O Hf O Hf O O O Hf O O O Hf Hf Hf Hf O O O O O Hf Hf Pm O Pm O O O O O La O O La O O O La La O Pm Pm", "tags": "11101010101011101001100101010110001111101001011000011100110100110100000121111222111222112121221211121112111222122122121122212111121221212121222211111111111111111111", "positions_angstrom": [[6.357, 3.614, 11.432], [4.318, 9.654, 9.597], [8.314, 6.092, 13.911], [4.388, 4.452, 5.907], [2.936, 5.697, 11.59], [7.135, 4.186, 5.84], [4.516, 0.742, 11.648], [8.097, 5.47, 6.215], [6.582, 2.185, 12.21], [2.338, 1.19, 5.651], [6.052, 1.207, 9.627], [5.652, 2.505, 7.284], [5.255, 8.339, 9.354], [7.542, 6.352, 9.856], [7.516, 4.668, 13.968], [0.326, 8.301, 8.276], [0.171, 9.47, 11.667], [5.387, 7.601, 7.884], [7.51, 8.94, 6.818], [8.539, 8.014, 11.525], [0.265, 7.05, 12.651], [2.685, 3.723, 7.619], [7.8, 0.941, 7.408], [1.266, 2.023, 10.96], [9.202, 10.196, 5.262], [5.554, 1.051, 12.885], [0.176, 9.542, 5.594], [3.481, 4.189, 12.009], [9.549, 5.746, 5.514], [4.514, 0.719, 10.04], [6.435, 4.574, 15.115], [5.148, 8.707, 5.622], [6.307, 1.23, 8.056], [0.181, 9.492, 7.208], [1.591, 9.39, 10.887], [2.273, 3.117, 11.656], [9.376, 8.165, 9.035], [4.645, 7.232, 10.349], [7.346, 5.027, 8.97], [5.132, 10.328, 5.879], [8.613, 3.461, 13.829], [1.743, 5.409, 5.679], [5.978, 4.854, 8.12], [3.724, 4.093, 13.568], [0.517, 6.892, 7.486], [3.542, 1.749, 9.235], [3.695, 7.16, 11.685], [0.481, 6.482, 5.912], [0.49, 7.967, 5.126], [2.345, 2.781, 5.193], [3.814, 0.568, 5.333], [6.791, 8.782, 9.764], [1.406, 8.726, 9.393], [10.39, 2.207, 11.742], [2.765, 4.144, 6.049], [6.256, 7.944, 6.554], [7.31, 3.809, 10.072], [4.636, 7.229, 12.985], [8.501, 5.274, 7.79], [6.498, 10.301, 13.358], [6.557, 0.323, 5.216], [7.849, 10.387, 6.147], [9.862, 8.33, 12.517], [2.662, 8.444, 11.645], [1.267, 0.123, 5.021], [1.063, 2.516, 9.404], [5.297, 0.058, 7.504], [2.272, 2.344, 8.364], [1.971, 1.234, 7.234], [5.749, 4.013, 6.73], [7.004, 6.656, 5.935], [8.114, 7.858, 9.97], [9.922, 2.328, 23.0], [9.878, 5.315, 17.355], [4.639, 4.101, 19.513], [0.335, 5.822, 19.357], [7.094, 2.322, 17.786], [3.524, 4.077, 23.427], [2.082, 7.575, 21.905], [4.673, 5.825, 22.993], [3.144, 4.026, 18.144], [9.584, 2.309, 17.742], [4.554, 7.584, 19.561], [9.921, 5.827, 23.009], [5.922, 5.826, 21.408], [5.964, 0.575, 23.374], [0.461, 2.319, 19.299], [1.813, 4.007, 19.749], [8.773, 7.578, 23.435], [4.598, 0.55, 19.511], [8.776, 0.584, 23.435], [1.806, 0.597, 19.744], [8.774, 4.076, 23.43], [4.671, 9.322, 22.999], [0.357, 9.293, 19.307], [0.672, 9.32, 21.423], [6.933, 9.804, 17.497], [8.364, 4.002, 18.125], [7.12, 4.04, 19.767], [0.716, 4.078, 23.373], [7.055, 7.659, 19.64], [4.313, 2.3, 17.713], [1.817, 5.829, 18.0], [3.2, 9.324, 21.611], [9.822, 7.55, 19.07], [1.79, 7.6, 19.786], [3.101, 7.573, 18.141], [8.452, 2.328, 21.611], [0.716, 0.577, 23.373], [7.338, 7.577, 21.902], [9.754, 4.085, 19.615], [3.524, 7.575, 23.426], [9.923, 9.326, 23.01], [5.805, 5.887, 19.262], [8.451, 9.329, 21.624], [3.196, 5.826, 21.61], [8.398, 0.671, 18.173], [0.679, 2.326, 21.418], [4.701, 1.417, 14.19], [7.114, 0.557, 19.778], [0.67, 5.83, 21.422], [3.203, 2.324, 21.617], [5.965, 4.082, 23.374], [5.702, 2.326, 19.287], [3.525, 0.573, 23.43], [5.779, 9.294, 19.28], [1.821, 2.296, 17.758], [4.374, 5.887, 17.709], [10.372, 7.436, 15.796], [7.339, 0.578, 21.907], [1.794, 9.306, 17.884], [8.45, 5.828, 21.62], [5.964, 7.572, 23.369], [0.99, 5.841, 16.078], [7.336, 4.078, 21.902], [3.094, 0.601, 18.123], [4.671, 2.325, 23.006], [3.028, 0.316, 16.034], [5.925, 2.332, 21.423], [2.84, 4.341, 16.151], [0.715, 7.578, 23.383], [5.925, 9.321, 21.416], [2.086, 4.075, 21.901], [2.088, 0.574, 21.902], [0.972, 9.437, 15.739], [4.342, 9.263, 17.71], [5.303, 10.079, 15.773], [9.179, 9.106, 13.752], [2.568, 7.314, 16.003], [6.144, 7.981, 15.386], [0.613, 0.981, 14.552], [0.818, 4.553, 14.554], [10.308, 4.827, 12.714], [6.78, 4.78, 12.453], [7.174, 5.649, 17.766], [9.238, 1.137, 13.444], [1.907, 0.498, 10.878], [9.712, 9.75, 17.378], [9.786, 0.547, 19.636], [4.503, 5.821, 15.236], [8.374, 7.559, 17.057], [4.781, 3.808, 11.073], [2.568, 2.381, 14.992], [6.859, 7.912, 13.34]]}, "notes_on_the_results": {"known_limit": "Where our DFT code holds a lanthanide's 4f shell in the core, it uses pslibrary's PAW files with an added f projector. That projector was set by agreement with VASP, so a repeat in VASP isn't wholly independent. "}, "run_times": ["melt and quench of 2 cells with the learned potential PET-MAD, 64 runs (164 atoms): 2,078 to 4,706 s each on 4 vCPUs (AMD EPYC, Intel Xeon).", "r²SCAN relaxation in our DFT code, 128 runs (164 atoms): 149 to 1,070 s each on 16 vCPUs (AMD EPYC, Intel Xeon).", "HSE06 single point in our DFT code, 4 runs (164 atoms): 526 to 915 s each on 16 vCPUs (AMD EPYC, Intel Xeon)."]}